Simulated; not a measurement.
{"formula": "Y2Ni3Si", "space_group": "P6_3/mmc", "property": "orbital make-up of the electronic states", "method": {"name": "r²SCAN, with Löwdin's projections of the states", "program": "our DFT code", "known_error": "In our tests on 61 crystals, our DFT code and VASP agreed within 0.05 eV on a centre and 1 point on a share nine times in ten, but another choice of orbitals often changes a share by 10 to 60% of itself, and typically moves a centre by 0.1 eV, or by 0.3 for an early metal's d and 0.7 for a metal's p."}, "notes": ["Our DFT code projects the states on free atoms' orbitals, made orthogonal by Löwdin's method, and our own script averages over energy, so counts and shares are approximate.", "A shell's centre is the mean energy of the middle 80% of its filled states, over all its element's atoms, and its marks are the means around their 10% and 90% points. Its count includes its share of the bonds, so a formally empty shell has one too.", "Energies are from the Fermi level, and states are counted down to −12 eV, or −17 for Y 4d and Si 3p. A shell may have gaps between its marks, so its centre is a mean and needn't be a level. Weight in a distant band can pull a mark far out, and the centre too.", "Densities of states are of both spins, and are converged to about 5%, except beside narrow peaks and in dips. Those at the Fermi level are averaged over about 0.1 eV, so beside a steep edge they take in its tail.", "The rest of the states lies in shells that aren't named, such as most elements' outer s, or in no orbital, as between the atoms. Most metals' empty p shells aren't projected on, so their neighbours' counts and shares take in part of that weight.", "The d shell of Y is wide enough to take in part of the neighbours' states, so its weight in the filled states and at the Fermi level can be too high."], "structure": {"cell": {"a": 5.197, "c": 7.941}, "sites": [["Y", "4f", "1/3", "2/3", 0.0576], ["Ni", "6h", 0.8363, 0.6726, 0.25], ["Si", "2a", 0, 0, 0]], "relaxed_in": "r²SCAN", "starting_structure": "a calculated one from the Alexandria database"}, "values": {"filled_shells": {"Y 4d": {"electrons_per_atom": 2.3, "centre_eV": -2.54, "lower_mark_eV": -5.6, "upper_mark_eV": -0.6}, "Ni 3d": {"electrons_per_atom": 8.8, "centre_eV": -2.03, "lower_mark_eV": -3.3, "upper_mark_eV": -1.0}, "Si 3p": {"electrons_per_atom": 3.2, "centre_eV": -3.46, "lower_mark_eV": -5.6, "upper_mark_eV": -0.6}}, "states_at_the_fermi_level_per_eV_per_atom": 0.52, "mean_states_per_eV_per_atom_in_ranges_from_the_fermi_level": {"−1.5 to 0 eV": 1.13, "−0.3 to 0 eV": 0.56, "0 to 0.3 eV": 0.57, "0 to 1.5 eV": 0.69}, "shares_at_the_fermi_level_percent": {"Ni 3d": 45, "Y 4d": 29, "Si 3p": 12, "the rest": 14}, "states_at_the_fermi_level_per_eV_per_atom_of_its_element": {"Y 4d": 0.45, "Ni 3d": 0.47, "Si 3p": 0.37}}, "ground_state": {"method": "r²SCAN", "program": "our DFT code", "energy_above_hull_meV_per_atom": 26, "magnetic_order": "none"}, "notes_on_the_results": {"notes": ["Within 1.5 eV of the Fermi level the density of states, per eV and atom and averaged over about 0.1 eV, is highest (2.67) at −1.35 eV. It stays above half of that from −2.88 to −1.12 eV, which reaches beyond those 1.5 eV. Within 1.5 eV of the Fermi level it is lowest (0.39) at +0.90 eV."]}, "run_times": {"this_property": ["Our DFT code, r²SCAN single point with density of states (12 atoms, 320 k-points, 2,025-point k-mesh for the density of states): 20 s on 16 vCPUs (Intel Xeon)."]}}